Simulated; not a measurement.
{"series": "on AlN(10-10), with one NH₂ on each top Al and one H on each top N: first AlL₃ binds at N–H and loses L as HL; and in this step the radical NH₂ takes a hydrogen from the grafted group's L", "what_changes": "the ligand L", "about": "These values are gathered from the members' own records, and the series may have further members that aren't given here. A pair of members is compared in the methods that have both. The methods disagree on it if two put it in opposite orders, each by more than any stated margin, and it's otherwise too close to tell if one is within that margin. Signs are counted likewise. A percentage is null where the mean size is within the margin. Agreement between methods doesn't show that they're right.", "quantities": [{"quantity": "the barrier from the lowest earlier minimum on the surface to the saddle, in eV", "methods_and_checks": ["Plane-wave PAW DFT on slabs in VASP 6.6.1, with no zero-point terms. A learned potential proposed the structures, r²SCAN+rVV10 converged them, and any other method is a single point on those. This sort of step hasn't been checked against measurements. Where 17 of our saddles' energies from the gas were set against experiments, mostly for small molecules on silicon and metals, r²SCAN+rVV10 was off by 0.38 eV on average (70% of their mean size), and too low in 16. On the same structures the error was 0.30 eV (55%) in rev-vdW-DF2, 0.28 eV (51%) in RPBE. These checks, and any counts of repeated searches, are from calculations in our DFT code, another code. On our DFT code's structures for 81 cases, VASP's barriers and energies differed from that code's by a mean 0.016 eV in r²SCAN+rVV10 (1.4% of their mean size), by 0.009 eV or less in HSE06-D3(BJ) and RPBE (under 1%), and by 0.031 eV in rev-vdW-DF2 (3%). In the 38 quickest of 64 cases that were repeated whole, r²SCAN+rVV10's values differed by a median 0.013 eV (1%). But three of those searches ended with another path or site, and had values up to fourfold, or 1.5 eV, apart. RPBE has no dispersion term, so can put a state that dispersion binds, as it does a large adsorbed molecule, far too high. The methods' agreement is therefore also counted without it."], "members": [{"member": "Et", "note": "Its radical was aimed by rule, with no wider search.", "r²SCAN+rVV10": 0.31, "HSE06-D3(BJ)": 0.35, "rev-vdW-DF2": 0.15, "RPBE": 0.02}, {"member": "Me", "note": "Its radical was aimed by rule, with no wider search. Its adsorption energy and barrier count from a deeper well that another case found, whereas most aimed steps' count from their own path's start.", "r²SCAN+rVV10": 0.32, "HSE06-D3(BJ)": 0.39, "rev-vdW-DF2": 0.2, "RPBE": 0.12}], "agreement": {"margin": 0.03, "all methods but RPBE": {"on_each_member's_sign": {"agree": 2, "disagree": 0}, "on_each_pair's_order": {"agree": 0, "disagree": 0, "too_close_to_tell": 1}}, "all methods": {"on_each_member's_sign": {"agree": 1, "disagree": 0, "too_close_to_tell": 1}, "on_each_pair's_order": {"agree": 0, "disagree": 0, "too_close_to_tell": 1}}, "HSE06-D3(BJ) against r²SCAN+rVV10": {"on_each_member's_sign": {"agree": 2, "disagree": 0}, "on_each_pair's_order": {"agree": 0, "disagree": 0, "too_close_to_tell": 1}, "mean_difference": 0.055, "mean_absolute_difference_as_percent_of_the_mean_size": 17.5, "mean_absolute_difference_in_changes_between_members_as_percent_of_their_mean_size": null}, "rev-vdW-DF2 against r²SCAN+rVV10": {"on_each_member's_sign": {"agree": 2, "disagree": 0}, "on_each_pair's_order": {"agree": 0, "disagree": 0, "too_close_to_tell": 1}, "mean_difference": -0.14, "mean_absolute_difference_as_percent_of_the_mean_size": 44.4, "mean_absolute_difference_in_changes_between_members_as_percent_of_their_mean_size": null}, "RPBE against r²SCAN+rVV10": {"on_each_member's_sign": {"agree": 1, "disagree": 0, "too_close_to_tell": 1}, "on_each_pair's_order": {"agree": 0, "disagree": 0, "too_close_to_tell": 1}, "mean_difference": -0.245, "mean_absolute_difference_as_percent_of_the_mean_size": 77.8, "mean_absolute_difference_in_changes_between_members_as_percent_of_their_mean_size": null}}}, {"quantity": "the largest rise on the whole way from the reactants to the products, any desorption included, in eV", "methods_and_checks": ["Plane-wave PAW DFT on slabs in VASP 6.6.1, with no zero-point terms. A learned potential proposed the structures, r²SCAN+rVV10 converged them, and any other method is a single point on those. This sort of step hasn't been checked against measurements. Where 17 of our saddles' energies from the gas were set against experiments, mostly for small molecules on silicon and metals, r²SCAN+rVV10 was off by 0.38 eV on average (70% of their mean size), and too low in 16. On the same structures the error was 0.30 eV (55%) in rev-vdW-DF2, 0.28 eV (51%) in RPBE. These checks, and any counts of repeated searches, are from calculations in our DFT code, another code. On our DFT code's structures for 81 cases, VASP's barriers and energies differed from that code's by a mean 0.016 eV in r²SCAN+rVV10 (1.4% of their mean size), by 0.009 eV or less in HSE06-D3(BJ) and RPBE (under 1%), and by 0.031 eV in rev-vdW-DF2 (3%). In the 38 quickest of 64 cases that were repeated whole, r²SCAN+rVV10's values differed by a median 0.013 eV (1%). But three of those searches ended with another path or site, and had values up to fourfold, or 1.5 eV, apart. RPBE has no dispersion term, so can put a state that dispersion binds, as it does a large adsorbed molecule, far too high. The methods' agreement is therefore also counted without it."], "members": [{"member": "Et", "note": "Its radical was aimed by rule, with no wider search.", "r²SCAN+rVV10": 0.44, "HSE06-D3(BJ)": 0.44, "rev-vdW-DF2": 0.4, "RPBE": 0.05}, {"member": "Me", "note": "Its radical was aimed by rule, with no wider search. Its adsorption energy and barrier count from a deeper well that another case found, whereas most aimed steps' count from their own path's start.", "r²SCAN+rVV10": 0.32, "HSE06-D3(BJ)": 0.39, "rev-vdW-DF2": 0.2, "RPBE": 0.12}], "agreement": {"margin": 0.03, "all methods but RPBE": {"on_each_member's_sign": {"agree": 2, "disagree": 0}, "on_each_pair's_order": {"agree": 1, "disagree": 0}}, "all methods": {"on_each_member's_sign": {"agree": 2, "disagree": 0}, "on_each_pair's_order": {"agree": 0, "disagree": 1}}, "HSE06-D3(BJ) against r²SCAN+rVV10": {"on_each_member's_sign": {"agree": 2, "disagree": 0}, "on_each_pair's_order": {"agree": 1, "disagree": 0}, "mean_difference": 0.035, "mean_absolute_difference_as_percent_of_the_mean_size": 9.2, "mean_absolute_difference_in_changes_between_members_as_percent_of_their_mean_size": 58.3}, "rev-vdW-DF2 against r²SCAN+rVV10": {"on_each_member's_sign": {"agree": 2, "disagree": 0}, "on_each_pair's_order": {"agree": 1, "disagree": 0}, "mean_difference": -0.08, "mean_absolute_difference_as_percent_of_the_mean_size": 21.1, "mean_absolute_difference_in_changes_between_members_as_percent_of_their_mean_size": 66.7}, "RPBE against r²SCAN+rVV10": {"on_each_member's_sign": {"agree": 2, "disagree": 0}, "on_each_pair's_order": {"agree": 0, "disagree": 1}, "mean_difference": -0.295, "mean_absolute_difference_as_percent_of_the_mean_size": 77.6, "mean_absolute_difference_in_changes_between_members_as_percent_of_their_mean_size": 158.3}}}, {"quantity": "the saddle's energy from the gas, in eV", "methods_and_checks": ["Plane-wave PAW DFT on slabs in VASP 6.6.1, with no zero-point terms. A learned potential proposed the structures, r²SCAN+rVV10 converged them, and any other method is a single point on those. This sort of step hasn't been checked against measurements. Where 17 of our saddles' energies from the gas were set against experiments, mostly for small molecules on silicon and metals, r²SCAN+rVV10 was off by 0.38 eV on average (70% of their mean size), and too low in 16. On the same structures the error was 0.30 eV (55%) in rev-vdW-DF2, 0.28 eV (51%) in RPBE. These checks, and any counts of repeated searches, are from calculations in our DFT code, another code. On our DFT code's structures for 81 cases, VASP's barriers and energies differed from that code's by a mean 0.016 eV in r²SCAN+rVV10 (1.4% of their mean size), by 0.009 eV or less in HSE06-D3(BJ) and RPBE (under 1%), and by 0.031 eV in rev-vdW-DF2 (3%). In the 38 quickest of 64 cases that were repeated whole, r²SCAN+rVV10's values differed by a median 0.013 eV (1%). But three of those searches ended with another path or site, and had values up to fourfold, or 1.5 eV, apart. RPBE has no dispersion term, so can put a state that dispersion binds, as it does a large adsorbed molecule, far too high. The methods' agreement is therefore also counted without it."], "members": [{"member": "Et", "note": "Its radical was aimed by rule, with no wider search.", "r²SCAN+rVV10": -0.1, "HSE06-D3(BJ)": -0.02, "rev-vdW-DF2": -0.27, "RPBE": 0.05}, {"member": "Me", "note": "Its radical was aimed by rule, with no wider search. Its adsorption energy and barrier count from a deeper well that another case found, whereas most aimed steps' count from their own path's start.", "r²SCAN+rVV10": -0.06, "HSE06-D3(BJ)": 0.03, "rev-vdW-DF2": -0.18, "RPBE": 0.13}], "agreement": {"margin": 0.03, "all methods but RPBE": {"on_each_member's_sign": {"agree": 0, "disagree": 0, "too_close_to_tell": 2}, "on_each_pair's_order": {"agree": 1, "disagree": 0}}, "all methods": {"on_each_member's_sign": {"agree": 0, "disagree": 2}, "on_each_pair's_order": {"agree": 1, "disagree": 0}}, "HSE06-D3(BJ) against r²SCAN+rVV10": {"on_each_member's_sign": {"agree": 0, "disagree": 0, "too_close_to_tell": 2}, "on_each_pair's_order": {"agree": 1, "disagree": 0}, "mean_difference": 0.085, "mean_absolute_difference_as_percent_of_the_mean_size": 106.2, "mean_absolute_difference_in_changes_between_members_as_percent_of_their_mean_size": 25.0}, "rev-vdW-DF2 against r²SCAN+rVV10": {"on_each_member's_sign": {"agree": 2, "disagree": 0}, "on_each_pair's_order": {"agree": 1, "disagree": 0}, "mean_difference": -0.145, "mean_absolute_difference_as_percent_of_the_mean_size": 181.3, "mean_absolute_difference_in_changes_between_members_as_percent_of_their_mean_size": 125.0}, "RPBE against r²SCAN+rVV10": {"on_each_member's_sign": {"agree": 0, "disagree": 2}, "on_each_pair's_order": {"agree": 1, "disagree": 0}, "mean_difference": 0.17, "mean_absolute_difference_as_percent_of_the_mean_size": 212.5, "mean_absolute_difference_in_changes_between_members_as_percent_of_their_mean_size": 100.0}}}, {"quantity": "the adsorption energy, in eV", "methods_and_checks": ["Plane-wave PAW DFT on slabs in VASP 6.6.1, with no zero-point terms. A learned potential proposed the structures, r²SCAN+rVV10 converged them, and any other method is a single point on those. This sort of step hasn't been checked against measurements. Where 17 of our saddles' energies from the gas were set against experiments, mostly for small molecules on silicon and metals, r²SCAN+rVV10 was off by 0.38 eV on average (70% of their mean size), and too low in 16. On the same structures the error was 0.30 eV (55%) in rev-vdW-DF2, 0.28 eV (51%) in RPBE. These checks, and any counts of repeated searches, are from calculations in our DFT code, another code. On our DFT code's structures for 81 cases, VASP's barriers and energies differed from that code's by a mean 0.016 eV in r²SCAN+rVV10 (1.4% of their mean size), by 0.009 eV or less in HSE06-D3(BJ) and RPBE (under 1%), and by 0.031 eV in rev-vdW-DF2 (3%). In the 38 quickest of 64 cases that were repeated whole, r²SCAN+rVV10's values differed by a median 0.013 eV (1%). But three of those searches ended with another path or site, and had values up to fourfold, or 1.5 eV, apart. RPBE has no dispersion term, so can put a state that dispersion binds, as it does a large adsorbed molecule, far too high. The methods' agreement is therefore also counted without it."], "members": [{"member": "Et", "note": "Its radical was aimed by rule, with no wider search.", "r²SCAN+rVV10": -0.41, "HSE06-D3(BJ)": -0.36, "rev-vdW-DF2": -0.42, "RPBE": 0.03}, {"member": "Me", "note": "Its radical was aimed by rule, with no wider search. Its adsorption energy and barrier count from a deeper well that another case found, whereas most aimed steps' count from their own path's start.", "r²SCAN+rVV10": -0.38, "HSE06-D3(BJ)": -0.36, "rev-vdW-DF2": -0.38, "RPBE": 0.02}], "agreement": {"margin": 0.03, "all methods but RPBE": {"on_each_member's_sign": {"agree": 2, "disagree": 0}, "on_each_pair's_order": {"agree": 0, "disagree": 0, "too_close_to_tell": 1}}, "all methods": {"on_each_member's_sign": {"agree": 0, "disagree": 0, "too_close_to_tell": 2}, "on_each_pair's_order": {"agree": 0, "disagree": 0, "too_close_to_tell": 1}}, "HSE06-D3(BJ) against r²SCAN+rVV10": {"on_each_member's_sign": {"agree": 2, "disagree": 0}, "on_each_pair's_order": {"agree": 0, "disagree": 0, "too_close_to_tell": 1}, "mean_difference": 0.035, "mean_absolute_difference_as_percent_of_the_mean_size": 8.9, "mean_absolute_difference_in_changes_between_members_as_percent_of_their_mean_size": null}, "rev-vdW-DF2 against r²SCAN+rVV10": {"on_each_member's_sign": {"agree": 2, "disagree": 0}, "on_each_pair's_order": {"agree": 0, "disagree": 0, "too_close_to_tell": 1}, "mean_difference": -0.005, "mean_absolute_difference_as_percent_of_the_mean_size": 1.3, "mean_absolute_difference_in_changes_between_members_as_percent_of_their_mean_size": null}, "RPBE against r²SCAN+rVV10": {"on_each_member's_sign": {"agree": 0, "disagree": 0, "too_close_to_tell": 2}, "on_each_pair's_order": {"agree": 0, "disagree": 0, "too_close_to_tell": 1}, "mean_difference": 0.42, "mean_absolute_difference_as_percent_of_the_mean_size": 106.3, "mean_absolute_difference_in_changes_between_members_as_percent_of_their_mean_size": null}}}, {"quantity": "the reaction energy, in eV", "methods_and_checks": ["Plane-wave PAW DFT on slabs in VASP 6.6.1, with no zero-point terms. A learned potential proposed the structures, r²SCAN+rVV10 converged them, and any other method is a single point on those. This sort of step hasn't been checked against measurements. Where 17 of our saddles' energies from the gas were set against experiments, mostly for small molecules on silicon and metals, r²SCAN+rVV10 was off by 0.38 eV on average (70% of their mean size), and too low in 16. On the same structures the error was 0.30 eV (55%) in rev-vdW-DF2, 0.28 eV (51%) in RPBE. These checks, and any counts of repeated searches, are from calculations in our DFT code, another code. On our DFT code's structures for 81 cases, VASP's barriers and energies differed from that code's by a mean 0.016 eV in r²SCAN+rVV10 (1.4% of their mean size), by 0.009 eV or less in HSE06-D3(BJ) and RPBE (under 1%), and by 0.031 eV in rev-vdW-DF2 (3%). In the 38 quickest of 64 cases that were repeated whole, r²SCAN+rVV10's values differed by a median 0.013 eV (1%). But three of those searches ended with another path or site, and had values up to fourfold, or 1.5 eV, apart. RPBE has no dispersion term, so can put a state that dispersion binds, as it does a large adsorbed molecule, far too high. The methods' agreement is therefore also counted without it."], "members": [{"member": "Et", "note": "Its radical was aimed by rule, with no wider search.", "r²SCAN+rVV10": -0.66, "HSE06-D3(BJ)": -0.65, "rev-vdW-DF2": -0.73, "RPBE": -0.68}, {"member": "Me", "note": "Its radical was aimed by rule, with no wider search. Its adsorption energy and barrier count from a deeper well that another case found, whereas most aimed steps' count from their own path's start.", "r²SCAN+rVV10": -0.5, "HSE06-D3(BJ)": -0.5, "rev-vdW-DF2": -0.55, "RPBE": -0.53}], "agreement": {"margin": 0.03, "all methods but RPBE": {"on_each_member's_sign": {"agree": 2, "disagree": 0}, "on_each_pair's_order": {"agree": 1, "disagree": 0}}, "all methods": {"on_each_member's_sign": {"agree": 2, "disagree": 0}, "on_each_pair's_order": {"agree": 1, "disagree": 0}}, "HSE06-D3(BJ) against r²SCAN+rVV10": {"on_each_member's_sign": {"agree": 2, "disagree": 0}, "on_each_pair's_order": {"agree": 1, "disagree": 0}, "mean_difference": 0.005, "mean_absolute_difference_as_percent_of_the_mean_size": 0.9, "mean_absolute_difference_in_changes_between_members_as_percent_of_their_mean_size": 6.3}, "rev-vdW-DF2 against r²SCAN+rVV10": {"on_each_member's_sign": {"agree": 2, "disagree": 0}, "on_each_pair's_order": {"agree": 1, "disagree": 0}, "mean_difference": -0.06, "mean_absolute_difference_as_percent_of_the_mean_size": 10.3, "mean_absolute_difference_in_changes_between_members_as_percent_of_their_mean_size": 12.5}, "RPBE against r²SCAN+rVV10": {"on_each_member's_sign": {"agree": 2, "disagree": 0}, "on_each_pair's_order": {"agree": 1, "disagree": 0}, "mean_difference": -0.025, "mean_absolute_difference_as_percent_of_the_mean_size": 4.3, "mean_absolute_difference_in_changes_between_members_as_percent_of_their_mean_size": 6.3}}}]}